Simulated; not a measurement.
{"formula": "RbKFe2Cl8", "space_group": "C2/m", "property": "refractive index and optical absorption", "method": {"name": "r²SCAN+U+rVV10 by independent particles, moved to HSE06's gap, without excitons, local fields, phonons or spin–orbit coupling", "program": "dft", "known_error": "We have no test on magnets, and in our tests on 54 other crystals with direct gaps over 1.2 eV, it missed the refractive index measured below the gap by 3% on average."}, "notes": ["In a magnet one shift for all transitions is crude, and those within an ion's own shell, which colour many such crystals, are missing.", "The onsets share the error of HSE06's gap. In our tests on 44 magnetic insulators of 3d metals, HSE06 missed the measured gap, mostly an edge of absorption, by 0.7 eV on average, and was usually too wide.", "The remaining notes are on the crystal's structure and ground state.", "In our tests on five chlorides and bromides, the gap in r²SCAN with a U was up to 1.5 eV too narrow.", "r²SCAN+U+rVV10 can choose the wrong magnetic order, or give one to a crystal that really has none."], "caution": "The crystal's structure or ground state is in some doubt; see the notes after the results.", "structure": {"cell": {"a": 9.937, "b": 7.172, "c": 10.371, "beta": 92.1}, "sites": [["Rb", "2a", 0, 0, 0], ["K", "2c", 0, 0, 0.5], ["Fe", "4i", 0.437, 0, 0.7435], ["Cl", "4i", 0.3183, 0, 0.5597], ["Cl", "4i", 0.3288, 0, 0.9257], ["Cl", "8j", 0.0678, 0.2501, 0.7443]], "relaxed_in": "r²SCAN+U+rVV10 (U = 2.5 eV on Fe)", "starting_structure": "a calculated one from the Alexandria database"}, "values": {"refractive_index_at_long_wavelengths": 1.69, "electronic_permittivity": 2.86, "refractive_index_at_589_nm": 1.74, "refractive_index_at_589_nm_by_polarisation": {"along a": 1.72, "along b": 1.74, "along c": 1.77}, "birefringence_at_long_wavelengths": 0.038, "birefringence_at_589_nm": 0.045, "abbe_number": 16, "onset_of_direct_absorption_at_1_per_μm_eV": 3.81, "onset_above_band_gap_eV": 0.15, "onset_of_direct_absorption_at_10_per_μm_eV": 3.91, "direct_absorption_at_589_nm_per_μm": 0, "efficiency_of_an_ideal_solar_cell_0.5_μm_thick_by_direct_absorption_percent": 0.3}, "ground_state": {"method": "r²SCAN+U+rVV10", "program": "dft", "energy_above_hull_meV_per_atom": 28, "magnetic_order": "antiferromagnetic"}, "notes_on_the_results": {"notes": ["Every transition is moved up by 0.90 eV, which makes the least direct gap 3.72 eV, as in HSE06. The band gap in HSE06 is 3.66 eV, and without phonons nothing is absorbed between the two.", "The transition across r²SCAN+U+rVV10's least direct gap is weak: its Kane energy 2|p|²/m is 0.01 eV, as a mean over polarisations. That is summed over the 2 transitions within about 0.03 eV of the lowest. The first transition at that point whose mean Kane energy is 1 eV or more lies 2.49 eV higher.", "The polarisations' onsets lie close together: their spread, from where one reaches 1 per μm to where all do, is 0.03 eV.", "Up to 11 eV, the mean ε₂, smoothed by 0.1 eV, has peaks of 3.4 at 4.1 eV, 1.9 at 6.1 eV and 2.7 at 7.0 eV.", "The remaining notes are on the crystal's structure and ground state.", "The crystal's relaxation moved far from the starting structure."]}, "run_times": {"this_property": ["HSE06 single point with band energies (24 atoms, 12 k-points, bands at 5 k-points, spin-polarised): 1.9 min on 32 vCPUs (Intel Xeon).", "r²SCAN+U+rVV10 single point with independent-particle optics (24 atoms, 64 k-points, 32-point k-mesh for the optics, 255 bands, k·p interpolation between the k-points, spin-polarised): 2.7 min on 16 vCPUs (AMD EPYC).", "r²SCAN+U+rVV10 single point with independent-particle optics (24 atoms, 64 k-points, 1 k-point for the optics, 74 empty bands, spin-polarised): 61 s on 16 vCPUs (AMD EPYC).", "Together these used 2.0 vCPU-hours."]}}